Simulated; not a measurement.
{"formula": "TeO2", "space_group": "P4_12_12", "property": "the electronic and static permittivities, Born charges and optical vibrations at Γ", "method": {"name": "the dielectric response, starting from the crystal as relaxed in B3LYP", "program": "our DFT code", "run_in": "B3LYP", "by_quantity": ["birefringence: B3LYP, of the electrons alone, at long wavelengths; in size", "refractive index: B3LYP, of the electrons alone, at long wavelengths"], "in_general": "Perturbation theory gives the electronic permittivity and, except in most magnets, the Born charges. Where it can't take the ground state's functional, another stands in. Harmonic vibrations give the ions' part. Against measurements, r²SCAN's electronic permittivity was typically 5% off (HSE06's 2%), at worst 31% high or 66% low, and the top frequency 3%. Across 120 crystals, r²SCAN's static permittivity was typically 4% off below 20, and 21% above. Our DFT code gives the electrons' response and force constants. A repeat uses VASP. Our own scripts take slopes where runs give only forces or Berry phases, impose symmetry and sum rules, find the modes, and apply Gonze and Lee's formulas.", "caveats": ["Our DFT code calculated the response to a field and the vibrations at Γ by perturbation theory in B3LYP, for the relaxed crystal. The force constants come from a coarser k-mesh than usual, and are corrected by the change that r²SCAN shows between the two. The field's k-mesh was a little too coarse. So the response is corrected by two thirds of the change that r²SCAN shows from that mesh to a converged one, since HSE06's electronic permittivity changed by about that share in our tests."]}, "values": {"electronic_permittivity": 4.42, "static_permittivity": 20.8, "refractive_index": 2.103, "birefringence": 0.115, "lowest_optical_vibration_at_Γ_in_cm⁻¹": 54, "highest_vibration_at_Γ_without_the_longitudinal_shift_in_cm⁻¹": 790, "highest_vibration_at_Γ_with_the_longitudinal_shift_in_cm⁻¹": 805}, "structure": {"cell": {"a": 5.009, "c": 7.829}, "sites": [["Te", "4a", 0.0429, 0.0429, 0], ["O", "8b", 0.1471, 0.2648, 0.1815]], "relaxed_in": "B3LYP", "starting_structure": "a measured one from the Crystallography Open Database"}, "notes_on_the_results": {"notes": ["Our DFT code calculated the response to a field and the vibrations at Γ by perturbation theory in B3LYP, for the relaxed crystal. The force constants come from a coarser k-mesh than usual, and are corrected by the change that r²SCAN shows between the two. The field's k-mesh was a little too coarse. So the response is corrected by two thirds of the change that r²SCAN shows from that mesh to a converged one, since HSE06's electronic permittivity changed by about that share in our tests. Uncorrected, its mean is 4.40.", "Electronic permittivity ε∞, with the ions held: 4.26 in the plane of a and b and 4.75 along c, with a mean of 4.42. Well below the gap and above the vibrations, the mean gives a refractive index of 2.103, and the birefringence is 0.115, with the higher index for a field along c.", "Born charges in e, as means over directions: Te +4.63 (principal values +2.84, +4.42 and +6.64), O −2.32 (principal values −4.41, −1.50 and −1.04).", "Static permittivity, with the ions free and the cell held: 17.6 in the plane of a and b and 27.2 along c, with a mean of 20.8. Of the 16.4 that the ions add to the mean, 5.18 comes from the vibration at 71 cm⁻¹ (kinetic energy 82% Te and 18% O) and 4.46 from that at 169 cm⁻¹ (59% Te and 41% O). The polar vibrations' mean frequency, weighted by what each adds and taken over inverse squares, is 113 cm⁻¹.", "Optical vibrations at Γ, without the longitudinal shift, run from 54 to 790 cm⁻¹, and number 33. The lowest one's kinetic energy is 62% Te and 38% O, and the highest one's 94% O. With the field that a long polar wave brings, the highest frequency in any direction is 805 cm⁻¹."]}, "run_times": {"this_calculation": ["Our DFT code, B3LYP DFPT Γ-point phonons with their ground state (12 atoms, 32 k-points): 6.6 min on 16 vCPUs (Intel Xeon).", "Our DFT code, r²SCAN DFPT Γ-point phonons with their ground state, 2 runs (12 atoms): 64 s (75 k-points) and 1.7 min (32 k-points) on 16 vCPUs.", "Our DFT code, B3LYP single point (12 atoms, 18 k-points): 14 s on 16 vCPUs (Intel Xeon).", "Our DFT code, B3LYP DFPT permittivity and Born charges with their ground state (12 atoms, 18 k-points): 3.7 min on 16 vCPUs (AMD EPYC).", "Our DFT code, r²SCAN DFPT permittivity and Born charges with their ground state (12 atoms, 18 k-points): 32 s on 4 vCPUs (AMD EPYC).", "Our DFT code, r²SCAN DFPT permittivity and Born charges with their ground state (12 atoms, 75 k-points, 144-point k-mesh for the field's response in a reduced basis): 56 s on 16 vCPUs (AMD EPYC).", "Together these used 3.8 vCPU-hours."]}}